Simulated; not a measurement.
{"formula": "Ca4Bi2O", "space_group": "I4/mmm", "property": "quasiparticle band gap", "method": {"name": "G₀W₀ from r²SCAN, without phonons or spin–orbit coupling, but for the values that name the coupling", "program": "dft", "known_error": "In our tests on nine simple compounds of Tl, Pb or Bi, G₀W₀ from r²SCAN was 0.3 eV too wide on average with spin–orbit coupling."}, "notes": ["For the gap with spin–orbit coupling, each band edge is moved as the coupling moves it in r²SCAN.", "The DFT code gives the quasiparticle levels, and our own scripts extrapolate them in plane waves and k-points and interpolate them onto a denser mesh of k-points.", "Coordinates of k are in the reciprocal axes of the conventional cell."], "structure": {"cell": {"a": 4.716, "c": 16.418}, "sites": [["Ca", "4c", 0, 0.5, 0], ["Ca", "4e", 0, 0, 0.1631], ["Bi", "4e", 0, 0, 0.3594], ["O", "2a", 0, 0, 0]], "relaxed_in": "r²SCAN+rVV10", "starting_structure": "a calculated one from the Materials Project"}, "values": {"band_gap_eV": 1.98, "gap_type": "indirect", "valence_top_at": "Γ", "conduction_bottom_at": "zone-boundary point k = (0, 0, 1)", "least_direct_gap_eV": 2.23, "least_direct_gap_at": "near k = (0, 0, 0.48)", "numerical_error_eV": 0.06, "quasiparticle_weight_at_valence_top": 0.78, "quasiparticle_weight_at_conduction_bottom": 0.78, "gap_between_the_same_states_in_r²SCAN_eV": 1.17, "gap_between_the_same_states_with_bare_exchange_eV": 6.5, "band_gap_with_spin_orbit_eV": 1.47, "least_direct_gap_with_spin_orbit_eV": 1.73}, "ground_state": {"method": "r²SCAN+rVV10", "program": "dft", "energy_above_hull_meV_per_atom": 0, "band_gap_eV": 1.15, "band_gap_with_spin_orbit_eV": 0.63, "magnetic_order": "none"}, "notes_on_the_results": {"notes": ["G₀W₀ starts from r²SCAN without rVV10, whose gap on this structure is 1.17 eV.", "On 72 k-points, with the screening and the empty bands cut off at 100 eV, G₀W₀'s gap is an unconverged 1.92 eV. Extrapolating the mesh, from 32 and 72 points, changes that by +0.02 eV. Extrapolating the basis, by runs with harder PAW files and cutoffs of up to 260 eV on a coarser mesh, and by a remainder that is fitted to higher cutoffs in small cells, changes it by +0.05 eV. The numerical error is about ±0.06 eV, mostly from the basis."]}, "run_times": {"this_property": ["G₀W₀@r²SCAN quasiparticle energies with their ground state, 4 runs (7 atoms): from 18 s (2×2×2 k-mesh, 453 bands, 100 eV screening cutoff) to 2.0 min (2×2×2 k-mesh, 925 bands, 165 eV screening cutoff) on 4 vCPUs (AMD EPYC), summing to 5.2 min.", "G₀W₀@r²SCAN quasiparticle energies with their ground state, 2 runs (7 atoms): 4.3 min (72 k-points, 453 bands, 100 eV screening cutoff) and 10 min (2×2×2 k-mesh, 1,784 bands, 260 eV screening cutoff) on 16 vCPUs.", "r²SCAN+rVV10 single point with band energies, 2 runs (7 atoms, 75 k-points): 5 s (bands at 1 k-point) and 7 s (bands at 14 k-points) on 4 vCPUs (AMD EPYC).", "r²SCAN single point, 2 runs (7 atoms): 7 s (75 k-points) and 9 s (243 k-points) on 4 vCPUs (Intel Xeon).", "r²SCAN single point with band energies, 3 runs (7 atoms, 75 k-points): from 6 s (bands at 6 k-points) to 10 s (bands at 39 k-points) on 4 vCPUs (Intel Xeon), summing to 23 s.", "r²SCAN+SOC single point with band energies (7 atoms, 75 k-points, with a search for the band edges): 38 s on 16 vCPUs (Intel Xeon).", "Together these used 4.4 vCPU-hours."]}}